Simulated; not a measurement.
{"formula": "Y2Cr4Co3C3", "space_group": "C2/c", "property": "magnetic ground state among collinear orders", "method": {"name": "r²SCAN", "program": "dft", "known_error": "On metals of V to Ni other than oxides and halides in our tests, it told rightly whether a magnet has a net moment or is an antiferromagnet in 82 of 96, made strong magnets' net moments 14% too large on average, and gave moments to 13 of 22 that have no magnetic order. Its competing phases and elements may have used any of our builds. Put on one zero, their energies agreed within 0.13 meV per atom in nine of ten, but about one magnetic run in fifty ended in another state."}, "notes": ["The moments are spins alone, and a site's is that within a sphere whose radius is about 0.4 of its atom's shortest bond.", "A label such as Cr1 counts that element's sites, in the structure's order.", "The polarisation is averaged over about 0.1 eV.", "Moments that are too large can reverse the polarisation's sign, as they do in iron.", "r²SCAN puts the magnetic metals Cr, Fe and Co too low in energy beside many of their compounds, so one that has been made can seem unstable, most of all where that element is among its competing phases.", "In our tests r²SCAN made most magnetic metals' net moments too large, a few by over half. A weak moment can be several times too large, and even a large one may not be real."], "caution": "Some of these results are doubtful; see the notes after them.", "structure": {"cell": {"a": 8.942, "b": 5.186, "c": 13.483, "beta": 103.63}, "sites": [["Y", "8f", 0.0357, 0.0802, 0.8741], ["Cr", "8f", 0.1101, 0.4046, 0.0765], ["Cr", "8f", 0.2293, 0.4224, 0.4237], ["Co", "4e", 0, 0.4197, 0.25], ["Co", "8f", 0.2499, 0.3368, 0.7503], ["C", "4c", 0.25, 0.25, 0], ["C", "8f", 0.0901, 0.2703, 0.5]], "relaxed_in": "r²SCAN", "starting_structure": "a calculated one from the Open Quantum Materials Database"}, "values": {"magnetic_order": "ferromagnetic", "kind_of_order_is_decided_in_this_method": true, "net_moment_μB_per_formula_unit": 11.05, "magnetisation_T": 0.85, "site_moments_μB": {"Y": -0.09, "Cr1": 1.45, "Cr2": 1.44, "Co1": 1.99, "Co2": 1.97, "C1": -0.24, "C2": -0.19}, "spin_polarisation_at_fermi_level_percent": 7, "list_of_orders": [{"order": "parallel spins", "energy_meV_per_magnetic_atom": 0}, {"order": "spins opposed in none of the Co1–Co2 pairs at 2.57 Å, all of the Cr1–Cr1 pairs at 2.68 Å and none of the Co2–Cr1 pairs at 2.69 Å", "energy_meV_per_magnetic_atom": 41}, {"order": "spins opposed in half of the Co1–Co2 pairs at 2.57 Å, none of the Cr1–Cr1 pairs at 2.68 Å and half of the Co2–Cr1 pairs at 2.69 Å", "energy_meV_per_magnetic_atom": 66}, {"order": "spins opposed in all of the Co1–Co2 pairs at 2.57 Å, none of the Cr1–Cr1 pairs at 2.68 Å and none of the Co2–Cr1 pairs at 2.69 Å", "energy_meV_per_magnetic_atom": 66}, {"order": "Co opposed to Cr (spins opposed in none of the Co1–Co2 pairs at 2.57 Å, none of the Cr1–Cr1 pairs at 2.68 Å and all of the Co2–Cr1 pairs at 2.69 Å)", "energy_meV_per_magnetic_atom": 72}]}, "ground_state": {"method": "r²SCAN", "program": "dft", "energy_above_hull_meV_per_atom": 136}, "notes_on_the_results": {"notes": ["By their coarse meshes of k-points, the list's energies can be several meV off.", "This is the lowest state found from 40 collinear starts. The list's distances and energies, per Cr or Co atom, are from rougher runs with fewer k-points, on the structure relaxed from parallel spins. With the two compared states relaxed and with the full k-points, the best other state lies 37 meV per Cr or Co atom higher. The list leaves out further states, from +66 up."]}}